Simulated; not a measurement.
{"formula": "BaAuInGa2", "space_group": "Imm2", "property": "electric field gradients and quadrupole couplings", "method": {"name": "r²SCAN", "program": "dft", "known_error": "These runs use's own PAW data, which differ from the ground state's."}, "notes": ["The gradients are for atoms at rest. Vzz is the tensor's principal value of largest size. A coupling is the size of eQVzz/h, for the isotope's tabulated quadrupole moment Q (Stone, IAEA, INDC(NDS)-0833, 2021). A site's number counts its element's sites in the structure's order.", "Spin–orbit coupling is left out, which can move the gradients at and beside Au and In. In our tests it moved some heavy elements' by next to nothing, and Bi's in Bi₂Se₃ by over half."], "caution": "Some of these results are doubtful; see the notes after them.", "structure": {"cell": {"a": 4.588, "b": 4.624, "c": 11.459}, "sites": [["Ba", "2a", 0, 0, 0], ["Au", "2a", 0, 0, 0.3802], ["In", "2b", 0, 0.5, 0.2463], ["Ga", "2a", 0, 0, 0.6083], ["Ga", "2b", 0, 0.5, 0.7502]], "relaxed_in": "r²SCAN", "starting_structure": "a calculated one from the Alexandria database"}, "values": {"sites": {"Ba": {"Vzz_1e21_V_per_m2": 6.7, "asymmetry": 0.03, "isotope": "137Ba", "quadrupole_coupling_size_MHz": 38.2, "highest_NQR_line_MHz": 19.1}, "Au": {"Vzz_1e21_V_per_m2": -7.8, "asymmetry": 0.13, "Vzz_axis": "along c (towards a neighbouring Ga)", "isotope": "197Au", "quadrupole_coupling_size_MHz": 103, "highest_NQR_line_MHz": 51.8}, "In": {"Vzz_1e21_V_per_m2": -9.09, "asymmetry": 0.04, "isotope": "115In", "quadrupole_coupling_size_MHz": 170, "highest_NQR_line_MHz": 28.3}, "Ga1": {"Vzz_1e21_V_per_m2": 2.41, "asymmetry": 0.06, "isotope": "69Ga", "quadrupole_coupling_size_MHz": 9.95, "highest_NQR_line_MHz": 4.98}, "Ga2": {"Vzz_1e21_V_per_m2": -4.44, "asymmetry": 0.44, "isotope": "69Ga", "quadrupole_coupling_size_MHz": 18.3, "highest_NQR_line_MHz": 9.47}}}, "ground_state": {"method": "r²SCAN", "program": "dft", "energy_above_hull_meV_per_atom": 24, "magnetic_order": "none"}, "notes_on_the_results": {"notes": ["By Löwdin's projections in the DFT code, Au's d orbitals hold 9.59 electrons, and dxy + dx²−y² − (dxz + dyz)/2 − dz² is 0.00, with z along the axis of Vzz. These counts move charge from anions to cations, so they compare only between sites with like neighbours, and to about 0.03 electron. A positive imbalance makes Vzz more positive, but uneven p orbitals, which aren't counted, often outweigh it.", "The gradient at Au is less sure than the known error says. Those of linear gold(I) were 11 to 38% too small, and those of square-planar gold(III) up to 1.9 mm/s off, most of all where the measured one is near zero.", "At Ba, In, Ga1 and Ga2, a coarser mesh of k-points may change the gradient by up to a quarter, or by 0.04 × 10²¹ V/m² where it is small."]}, "run_times": {"this_property": ["r²SCAN single point with electric field gradients (5 atoms, 3,240 k-points): 64 s on 4 vCPUs (Intel Xeon).", "r²SCAN single point with electric field gradients on a coarser k-mesh as a check (5 atoms, 1,600 k-points): 73 s on 4 vCPUs (Intel Xeon).", "r²SCAN single point (5 atoms, 864 k-points): 49 s on 4 vCPUs (AMD EPYC).", "Together these used 12 vCPU-minutes."]}}